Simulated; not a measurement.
{"material": "amorphous SiO₂/largely crystalline HfO₂ with an oxide layer of 50% In and 50% Nd", "family": "dipole layers between amorphous silica and largely crystalline hafnia", "design": {"dopant": "Nd", "codopant": "In", "share": 50}, "added_cations_1e14_per_cm2": {"In": 3.63, "Nd": 3.63}, "method": "Learned potentials made this structure. NEP89 quenched the two films, and PET-MAD relaxed them, and then, with every mass set to 25 u, melted the middle of the stack at 5000 K, held it at 3200 K for 4.5 ps, cooled it to 1400 K in 9 ps and then to 100 K, and relaxed it. r²SCAN in our DFT code at 500 eV (PAW, Γ point, dipole correction) then relaxed it for up to 12 steps, towards 0.12 eV/Å. Atoms tagged 0 stayed where the potentials put them, and those tagged 2 moved as one body. The undoped stacks' and crystalline oxides' values were calculated beforehand in our DFT code, with the same PAW files. A threshold shift is the vacuum step of a blank, which is the same stack with a layer of HfO₂, less this stack's. The learned potential is poor for open 4f shells, so it melted La in place of Nd, and only the DFT relaxation tells the two apart. There Nd is trivalent, with its 4f electrons held in the core, so their levels are left out of the gap.", "check_against_measurements": "This method missed its check: for six elements, differences between mean shifts were 0.32 V off, where 0.25 was allowed and predicting no change gives 0.44. That supports a large change's direction, and not its size. The other quantities are unchecked. No measured shift was compared for In. No measured shift was compared for Nd.", "limits": "There is no silicon channel, gate metal or fixed charge, and the layer was put at the interface by hand. The potentials have no explicit long-range electrostatics. PET-MAD's energies favour large dipoles more than r²SCAN's do, so it probably exaggerates differences between layers. The slab's free faces can set its gap. The melt's height is fixed by an assumed volume for each oxide, which the added thickness mostly repeats.", "note": "This is one small glass. Its step scatters from glass to glass by 0.6 to 1.2 V, depending on the layer, so only the mean of many is a prediction. A state's shares are as our DFT code divides it among the atoms, and another division would give other shares.", "caution": "Some of these results are doubtful; see the notes after them.", "zero_of_the_shifts": "The blank only adds HfO₂ to HfO₂, which should shift nothing, yet its vacuum step lies 0.26 ± 0.05 V from that of the stack with no layer, for an unknown cause. So the zero of these shifts is unsure by about that much, and those from the blank were mostly more negative than the measured ones.", "threshold_shift_of_all_cells_V": {"mean": -0.443, "standard_error": 0.072, "cells": 127, "mean_from_the_stack_with_no_layer": -0.181}, "r2SCAN": {"vacuum_step_hafnia_less_silica_eV": -0.768, "slab_gap_eV": 3.132, "highest_filled_state_shares": {"O": 0.95, "Si": 0.0, "Hf": 0.05, "Nd": 0.0, "In": 0.0}, "lowest_empty_state_shares": {"O": 0.56, "Si": 0.03, "Hf": 0.08, "Nd": 0.02, "In": 0.3}, "threshold_shift_V": -0.732, "largest_force_left_eV_per_angstrom": 0.101, "dopants": {"In": {"effective_coordination_number": 4.46, "oxygen_bond_angstrom": 2.113, "share_of_its_oxygens_on_Si": 0.59, "share_of_its_oxygens_on_Hf": 0.53}, "Nd": {"effective_coordination_number": 5.79, "oxygen_bond_angstrom": 2.409, "share_of_its_oxygens_on_Si": 0.63, "share_of_its_oxygens_on_Hf": 0.37}}, "Si_O_Si_bridges": 39, "oxygens_on_one_Si": 18, "O_O_bonds": 0}, "structure_from_the_learned_potentials": {"cell_angstrom": [10.5, 10.5, 29.0], "elements": "O Si O O O O Si O O O Si O O O Si O O Si O Si O Si O O O Si O Si Si O Si Si O O O O Si O O O O O Si O O O O O Si Si Si Si O O O O O O O O Si O O Si Si Si O O Si O Si O O Hf O Hf Hf Hf Hf O Hf O Hf Hf O O Hf O Hf O Hf O Hf O O Hf O O O Hf O Hf O O O O O O O O O O Hf O O O O O O O O O O O Hf Hf Hf O Hf O O Hf O O O O Hf O Hf O Hf O O O O Nd O O O O Nd In In Nd O O O O In O In O Nd O", "tags": "01010000100110100100010101110100001000111101111011010101101111101001001111221122122112121211222211111221222112212122211112221221111212111222212111111111111111111111", "positions_angstrom": [[2.121, 7.28, 5.11], [6.359, 8.522, 9.843], [10.264, 1.556, 7.845], [3.05, 7.787, 12.096], [2.691, 8.242, 7.599], [8.355, 8.876, 6.664], [4.831, 10.38, 5.994], [0.05, 10.174, 5.884], [7.4, 5.051, 14.489], [6.27, 8.581, 8.232], [0.687, 0.964, 6.621], [9.96, 8.237, 11.666], [0.007, 3.742, 12.236], [10.127, 7.461, 5.481], [2.34, 6.788, 11.015], [0.096, 8.623, 7.897], [5.405, 4.219, 6.26], [4.968, 5.914, 10.051], [1.073, 3.748, 7.45], [0.381, 2.865, 8.604], [3.674, 9.359, 5.415], [9.317, 4.092, 11.117], [3.021, 3.514, 5.587], [10.071, 2.231, 15.904], [0.8, 4.905, 5.126], [6.992, 0.889, 15.005], [7.854, 7.11, 12.815], [1.993, 1.011, 10.453], [0.868, 6.426, 5.694], [8.403, 7.274, 15.381], [1.425, 3.586, 5.874], [3.498, 0.993, 8.216], [4.831, 1.484, 5.52], [4.603, 10.494, 7.586], [6.141, 9.9, 10.631], [6.742, 6.724, 6.503], [9.913, 8.779, 6.435], [4.023, 2.496, 7.818], [1.463, 2.303, 9.682], [2.731, 3.906, 12.537], [5.848, 7.236, 14.549], [9.16, 5.709, 11.045], [6.857, 8.356, 6.746], [3.362, 5.741, 10.312], [9.238, 0.309, 11.412], [9.79, 3.59, 9.607], [5.772, 5.17, 11.212], [1.055, 6.288, 7.312], [3.503, 2.504, 12.72], [8.704, 7.218, 11.428], [1.317, 7.613, 8.202], [9.316, 6.968, 16.703], [0.813, 2.128, 5.471], [0.668, 10.069, 13.185], [2.126, 0.716, 7.364], [3.382, 0.589, 9.747], [2.543, 1.446, 11.896], [6.137, 9.443, 5.75], [7.975, 3.356, 11.689], [1.462, 7.398, 9.792], [10.416, 9.801, 11.732], [1.342, 5.961, 12.013], [5.053, 2.493, 12.245], [5.452, 5.758, 6.873], [7.359, 6.696, 14.292], [3.242, 7.932, 6.082], [4.287, 6.706, 6.266], [5.184, 7.506, 10.264], [4.372, 2.923, 6.275], [5.309, 5.519, 8.48], [1.26, 4.574, 12.831], [7.797, 7.844, 10.258], [6.686, 2.497, 15.262], [7.346, 3.995, 16.519], [2.55, 3.404, 21.869], [4.3, 4.818, 22.355], [4.35, 6.007, 18.35], [9.556, 4.861, 19.38], [4.3, 10.065, 22.368], [6.054, 5.93, 22.075], [5.86, 8.542, 19.733], [9.549, 3.4, 21.873], [0.8, 4.816, 22.355], [2.517, 8.838, 19.779], [0.425, 6.747, 16.338], [2.55, 0.678, 22.072], [9.715, 8.711, 19.503], [4.299, 8.692, 23.84], [0.608, 1.449, 17.484], [7.796, 3.443, 23.828], [4.234, 0.862, 18.652], [2.186, 2.741, 16.53], [9.551, 2.15, 23.457], [2.549, 8.652, 21.885], [4.296, 3.446, 23.826], [0.801, 10.064, 22.368], [5.801, 4.524, 17.646], [0.29, 3.488, 18.238], [4.153, 2.791, 19.089], [1.867, 8.46, 16.689], [5.801, 0.054, 14.247], [7.802, 4.816, 22.358], [0.799, 6.25, 23.886], [7.803, 9.539, 19.973], [4.3, 1.007, 23.885], [6.047, 3.406, 21.871], [6.047, 8.653, 21.885], [7.801, 2.748, 17.954], [7.745, 4.557, 20.173], [0.8, 1.006, 23.887], [0.803, 3.444, 23.826], [4.71, 1.069, 16.765], [2.55, 7.397, 23.464], [4.542, 4.889, 20.149], [7.805, 6.25, 23.888], [9.55, 0.673, 22.077], [6.052, 0.678, 22.074], [9.533, 6.755, 19.616], [0.846, 4.724, 20.308], [6.201, 1.523, 19.524], [0.791, 9.747, 20.322], [9.551, 5.928, 22.07], [9.548, 8.65, 21.883], [4.3, 6.251, 23.884], [6.047, 3.511, 19.65], [7.798, 10.064, 22.37], [6.05, 2.154, 23.455], [3.508, 6.971, 16.676], [2.255, 3.485, 19.456], [5.877, 9.91, 18.309], [7.407, 0.155, 16.393], [2.551, 2.154, 23.454], [4.271, 9.963, 20.259], [2.549, 5.93, 22.07], [3.162, 9.553, 17.884], [2.078, 1.47, 18.964], [7.635, 0.651, 18.353], [7.8, 1.005, 23.89], [9.552, 7.396, 23.464], [0.8, 8.691, 23.84], [6.052, 7.399, 23.466], [1.187, 8.017, 18.547], [7.795, 8.69, 23.842], [5.993, 7.292, 18.188], [3.994, 7.441, 19.749], [5.335, 8.98, 16.259], [3.352, 1.678, 14.095], [3.112, 8.758, 14.952], [8.844, 5.413, 17.239], [8.256, 0.77, 13.976], [3.592, 6.338, 14.24], [4.09, 2.703, 15.726], [1.121, 4.54, 16.485], [3.427, 9.886, 13.068], [4.681, 4.345, 14.548], [1.352, 4.926, 14.413], [1.134, 10.17, 10.666], [9.089, 8.28, 17.592], [10.233, 0.651, 14.64], [9.624, 0.454, 18.49], [6.259, 4.13, 12.888], [2.605, 4.932, 18.081], [7.177, 0.977, 11.8], [0.866, 10.216, 16.273]]}, "structure_after_r2SCAN": {"cell_angstrom": [10.5, 10.5, 29.0], "elements": "O Si O O O O Si O O O Si O O O Si O O Si O Si O Si O O O Si O Si Si O Si Si O O O O Si O O O O O Si O O O O O Si Si Si Si O O O O O O O O Si O O Si Si Si O O Si O Si O O Hf O Hf Hf Hf Hf O Hf O Hf Hf O O Hf O Hf O Hf O Hf O O Hf O O O Hf O Hf O O O O O O O O O O Hf O O O O O O O O O O O Hf Hf Hf O Hf O O Hf O O O O Hf O Hf O Hf O O O O Nd O O O O Nd In In Nd O O O O In O In O Nd O", "tags": "01010000100110100100010101110100001000111101111011010101101111101001001111221122122112121211222211111221222112212122211112221221111212111222212111111111111111111111", "positions_angstrom": [[2.121, 7.28, 5.11], [6.28, 8.495, 9.845], [10.264, 1.556, 7.845], [3.09, 7.732, 12.03], [2.691, 8.242, 7.599], [8.355, 8.876, 6.664], [4.831, 10.38, 5.994], [0.05, 10.174, 5.884], [7.356, 5.122, 14.312], [6.27, 8.581, 8.232], [0.687, 0.964, 6.621], [9.943, 8.166, 11.484], [-0.08, 3.761, 12.22], [10.127, 7.461, 5.481], [2.356, 6.757, 10.951], [0.096, 8.623, 7.897], [5.405, 4.219, 6.26], [4.94, 5.861, 10.035], [1.073, 3.748, 7.45], [0.381, 2.865, 8.604], [3.674, 9.359, 5.415], [9.272, 4.095, 11.059], [3.021, 3.514, 5.587], [9.839, 2.325, 15.655], [0.8, 4.905, 5.126], [6.945, 0.963, 14.682], [7.76, 7.166, 12.624], [1.926, 0.922, 10.393], [0.868, 6.426, 5.694], [8.365, 7.368, 15.133], [1.425, 3.586, 5.874], [3.498, 0.993, 8.216], [4.831, 1.484, 5.52], [4.603, 10.494, 7.586], [5.926, 9.798, 10.741], [6.742, 6.724, 6.503], [9.913, 8.779, 6.435], [4.023, 2.496, 7.818], [1.459, 2.285, 9.688], [2.618, 3.71, 12.336], [5.794, 7.315, 14.357], [9.099, 5.695, 10.928], [6.857, 8.356, 6.746], [3.334, 5.678, 10.239], [9.055, 0.138, 10.944], [9.782, 3.59, 9.568], [5.734, 5.125, 11.194], [1.055, 6.288, 7.312], [3.46, 2.363, 12.562], [8.658, 7.207, 11.283], [1.317, 7.613, 8.202], [9.32, 7.081, 16.419], [0.813, 2.128, 5.471], [0.355, 10.126, 12.947], [2.126, 0.716, 7.364], [3.354, 0.54, 9.724], [2.495, 1.204, 11.869], [6.137, 9.443, 5.75], [7.921, 3.342, 11.556], [1.481, 7.419, 9.773], [10.27, 9.76, 11.478], [1.333, 5.903, 11.87], [4.992, 2.362, 12.001], [5.452, 5.758, 6.873], [7.297, 6.756, 14.099], [3.242, 7.932, 6.082], [4.287, 6.706, 6.266], [5.128, 7.454, 10.232], [4.372, 2.923, 6.275], [5.309, 5.519, 8.48], [1.265, 4.535, 12.704], [7.746, 7.851, 10.134], [6.657, 2.589, 14.875], [7.431, 4.027, 16.227], [2.583, 3.504, 21.526], [4.334, 4.918, 22.012], [4.412, 6.075, 18.019], [9.581, 5.002, 19.105], [4.333, 10.165, 22.026], [6.088, 6.03, 21.732], [5.897, 8.623, 19.394], [9.582, 3.5, 21.53], [0.833, 4.915, 22.012], [2.553, 8.91, 19.425], [0.423, 6.883, 16.015], [2.583, 0.778, 21.73], [9.752, 8.864, 19.174], [4.332, 8.791, 23.497], [0.554, 1.6, 17.167], [7.829, 3.542, 23.485], [4.262, 0.962, 18.36], [2.03, 2.818, 16.157], [9.584, 2.249, 23.114], [2.582, 8.752, 21.542], [4.33, 3.546, 23.483], [0.834, 10.164, 22.026], [5.853, 4.586, 17.312], [0.268, 3.598, 17.963], [4.161, 2.871, 18.899], [1.872, 8.655, 16.318], [5.789, 0.011, 14.013], [7.835, 4.916, 22.016], [0.833, 6.35, 23.543], [7.814, 9.634, 19.656], [4.334, 1.107, 23.542], [6.08, 3.506, 21.528], [6.081, 8.753, 21.542], [7.794, 2.808, 17.703], [7.76, 4.688, 19.85], [0.834, 1.106, 23.544], [0.836, 3.544, 23.483], [4.808, 1.27, 16.522], [2.584, 7.497, 23.121], [4.635, 5.019, 19.804], [7.839, 6.35, 23.546], [9.583, 0.773, 21.734], [6.085, 0.778, 21.732], [9.589, 6.897, 19.272], [0.896, 4.864, 19.976], [6.207, 1.587, 19.222], [0.846, 9.856, 19.982], [9.585, 6.028, 21.728], [9.581, 8.749, 21.541], [4.333, 6.351, 23.541], [6.097, 3.582, 19.324], [7.832, 10.163, 22.028], [6.084, 2.254, 23.113], [3.51, 7.068, 16.372], [2.266, 3.544, 19.189], [5.892, 9.989, 17.979], [7.438, 0.263, 16.05], [2.584, 2.254, 23.112], [4.297, 10.04, 19.922], [2.582, 6.03, 21.727], [3.212, 9.664, 17.52], [2.077, 1.57, 18.611], [7.629, 0.723, 18.029], [7.834, 1.104, 23.547], [9.585, 7.496, 23.121], [0.834, 8.791, 23.497], [6.085, 7.499, 23.123], [1.222, 8.159, 18.172], [7.829, 8.79, 23.499], [6.026, 7.379, 17.833], [4.031, 7.53, 19.39], [5.263, 9.044, 15.99], [3.472, 1.584, 13.957], [3.201, 8.896, 14.648], [8.887, 5.509, 16.953], [8.142, 0.892, 13.572], [3.563, 6.459, 14.081], [3.985, 2.828, 15.516], [1.117, 4.725, 16.281], [3.91, 9.858, 12.709], [4.592, 4.41, 14.296], [1.471, 5.0, 14.243], [1.018, 10.119, 10.447], [9.107, 8.416, 17.278], [10.098, 0.781, 14.369], [9.616, 0.542, 18.209], [6.171, 4.017, 12.844], [2.679, 4.948, 17.766], [7.184, 1.059, 11.454], [0.848, 10.375, 15.982]]}, "notes_on_the_results": {"known_limit": "Where our DFT code holds a lanthanide's 4f shell in the core, it uses pslibrary's PAW files with an added f projector. That projector was set by agreement with VASP, so a repeat in VASP isn't wholly independent. "}, "run_times": ["melt and quench of 2 cells with the learned potential PET-MAD, 64 runs (164 atoms): 2,757 to 4,960 s each on 4 vCPUs (AMD EPYC, Intel Xeon).", "r²SCAN relaxation in our DFT code, 127 runs (164 atoms): 118 to 1,465 s each on 16 vCPUs (AMD EPYC, Intel Xeon).", "HSE06 single point in our DFT code, 4 runs (164 atoms): 840 to 1,235 s each on 16 vCPUs (Intel Xeon)."]}